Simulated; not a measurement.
{"formula": "GeO2", "space_group": "I4/m", "property": "effective masses", "method": {"name": "r²SCAN without spin–orbit coupling or phonons, as the bare bands' conductivity masses, averaged over each edge's carriers at 300 K", "program": "The DFT code and BoltzTraP2 26.3.1", "known_error": "We have no test on bands as narrow as its holes', whose masses depend strongly on the functional, and whose real carriers often hop as small polarons, while in our tests the electrons' masses of 12 semiconductors were 8% off HSE06's."}, "notes": ["A carrier's mass is the harmonic mean over directions.", "The distance to the next band is the least at one k-point, among the states within 0.1 eV of the edge.", "The remaining notes are on the crystal's structure and ground state.", "The gap in r²SCAN is typically 20 to 30% too narrow, by our tests."], "values": {"electron_mass_mₑ": 0.35, "electron_masses_by_direction_mₑ": {"in the ab plane": 0.4, "along c": 0.28}, "electron_density_of_states_mass_mₑ": 0.35, "effective_density_of_conduction_states_at_300_K_per_cm3": 5.2e+18, "conduction_bottom_at": "Γ", "distance_to_the_next_conduction_band_eV": 2.47, "hole_mass_mₑ": 15, "hole_masses_by_direction_mₑ": {"in the ab plane": 30, "along c": 7.2}, "hole_density_of_states_mass_mₑ": 17, "effective_density_of_valence_states_at_300_K_per_cm3": 1.7e+21, "valence_top_at": "Γ", "distance_to_the_next_valence_band_eV": 0.01}, "structure": {"cell": {"a": 9.753, "c": 2.864}, "sites": [["Ge", "8h", 0.1493, 0.331, 0], ["O", "8h", 0.0422, 0.6617, 0], ["O", "8h", 0.2949, 0.6543, 0]], "relaxed_in": "r²SCAN", "starting_structure": "a calculated one from the Open Quantum Materials Database"}, "ground_state": {"method": "r²SCAN", "program": "dft", "energy_above_hull_meV_per_atom": 67, "magnetic_order": "none"}, "notes_on_the_results": {"notes": ["The remaining notes are on the crystal's structure and ground state.", "The crystal lies 67 meV per atom above another structure of this formula, one from the Materials Project in space group P4_2/mnm."]}, "run_times": {"this_property": ["r²SCAN single point with band energies, 3 runs (12 atoms, 81 k-points): from 7 s to 9 s (both of those: bands at 59 k-points) on 4 vCPUs (AMD EPYC), summing to 25 s.", "r²SCAN single point with band energies, 3 runs (12 atoms, 81 k-points): from 7 s (bands at 248 k-points) to 14 s (bands at 320 k-points) on 16 vCPUs, summing to 29 s.", "BoltzTraP2, band interpolation and Boltzmann transport (12 atoms, 4 bands, 398 irreducible k-points): 19 s on 4 vCPUs (AMD EPYC).", "Together these used 11 vCPU-minutes."]}}